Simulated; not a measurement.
{"formula": "Sr3Ga2O6", "space_group": "I4/mmm", "property": "self-trapping of a carrier as a small polaron", "of": {"carrier": "electron"}, "method": {"name": "r²SCAN supercell at one k-point, searched from several distortions in PBEsol, with the carrier's self-interaction avoided by taking its energy from an orbital of the distorted, neutral cell and its forces from a run with a twentieth of it", "program": "VASP 6.6.1, with our DFT code for the permittivities", "known_error": "In 34 cases in oxides and halides, of which only three were free holes, it agreed with measurement on whether a carrier traps itself."}, "notes": ["A starting distortion around a single atom was calculated for Ga, and for no other element.", "Only a few of the crystal's bonds and sites were distorted, so a trap elsewhere isn't ruled out.", "The remaining notes are on the crystal's structure and ground state.", "The gap in r²SCAN is typically 20 to 30% too narrow, by our tests."], "values": {"trapping_energy_eV": 0.0}, "structure": {"cell": {"a": 3.851, "c": 20.169}, "sites": [["Sr", "2a", 0, 0, 0], ["Sr", "4e", 0, 0, 0.1816], ["Ga", "4e", 0, 0, 0.3962], ["O", "4e", 0, 0, 0.3037], ["O", "8g", 0, 0.5, 0.0845]], "relaxed_in": "r²SCAN", "starting_structure": "a calculated one from the Open Quantum Materials Database"}, "ground_state": {"method": "r²SCAN", "program": "our DFT code", "energy_above_hull_meV_per_atom": 16, "magnetic_order": "none"}, "notes_on_the_results": {"notes": ["The supercell has 99 atoms, and its images lie 11.6 Å apart. In that cell, at one mean-value k-point, away from Γ, VASP relaxed two starting distortions with PBEsol, in which none bound the electron, and then the likeliest of them with r²SCAN. In r²SCAN, at that k-point, the undistorted cell's lowest empty orbital is 52% on Ga, 40% on O and 8% on Sr, counting only what lies within spheres about the atoms, which would miss much of it if it is s-like.", "No self-trapped electron was found. From the likeliest starting structure it spread too far to count as localised in both functionals, even when the forces that it exerts on the atoms were artificially increased. So the trapping energy is given as 0. A large polaron, wider than the cell, isn't ruled out."]}, "run_times": {"this_property": ["Our DFT code, r²SCAN single point (11 atoms, 72 k-points): 7 s on 4 vCPUs (AMD EPYC).", "Our DFT code, r²SCAN DFPT Γ-point phonons, permittivity and Born charges with their ground state (11 atoms, 100 k-points, further k-points of its own for the field's response): 22 s on 16 vCPUs (AMD EPYC).", "pydefect, finite-size charge corrections: 2 s on 4 vCPUs (Intel Xeon)."]}}